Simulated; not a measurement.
{"formula": "RhPdPt2", "space_group": "P4/mmm", "property": "optical response and colour of a metal", "method": {"name": "r²SCAN", "program": "dft", "known_error": "In our tests on 21 metals, its reflectance near 633 nm missed the measured one by 4 percentage points in the median, but by 19 to 28 in copper, TiN and AuAl₂, and in an earlier test by 38 in VN."}, "notes": ["The spectrum is that of independent particles, without local fields or spin–orbit coupling. The free electrons' damping isn't calculated, but taken as 0.1 eV. The transitions between bands are smeared by 0.1 eV, and their lifetimes, which would smooth peaks and dips, are left out.", "A reflectance is a flat surface's at normal incidence, and the colour is that of its mirror reflection in daylight. They and ε are means over polarisations. The film is free-standing and has that mean ε, and the sunlight is AM1.5G. The sphere is far smaller than the wavelength, and a value for a range is a mean over photon energy.", "These are the figures of the magnetic order that is given, and can change much with that order. The plasma energy and colour can be far off if the moments are false.", "The lowest plasmon is taken as the first energy at which ε₁ rises through zero with an ε₂ under 2, or under 5 if that zero is sharp.", "The remaining notes are on the crystal's structure and ground state.", "The magnetic orders were compared without spin–orbit coupling, which is strong on Rh, and can change which is lowest.", "r²SCAN can give a metal moments that are too large, or that the real one lacks, and can choose the wrong order."], "structure": {"cell": {"a": 3.902, "c": 3.902}, "sites": [["Rh", "1a", 0, 0, 0], ["Pd", "1c", 0.5, 0.5, 0], ["Pt", "2e", 0, 0.5, 0.5]], "relaxed_in": "r²SCAN", "starting_structure": "a calculated one from the Alexandria database"}, "values": {"unscreened_plasma_energy_of_free_electrons_eV": 7.51, "least_unscreened_plasma_energy_over_polarisations_eV": 7.38, "polarisation_of_plasmon_and_onset": "none, as they are those of the mean ε", "lowest_plasmon_eV": null, "interband_onset_eV": null, "reflectance_percent": {"450 nm": 72, "550 nm": 76, "633 nm": 76, "650 nm": 76}, "permittivity_at_633_nm": {"ε1": -23, "ε2": 26}, "interband_ε2": {"0.5 eV": 120, "0.75 eV": 67, "1 eV": 50, "1.25 eV": 41, "1.5 eV": 33, "2 eV": 24, "3 eV": 13, "5 eV": 4.3}, "plasmonic_quality_−ε1/ε2_at_633_nm": 0.9, "colour_CIELAB": {"L*": 90, "a*": -1, "b*": 3, "C*": 3}, "sunlight_absorbed_by_an_opaque_piece_percent": 21, "daylight_through_a_10_nm_film_percent": 15, "width_of_hyperbolic_range_eV": 0.0, "absorption_of_a_small_sphere_in_water_um2_per_um3": {"400 to 700 nm": 10, "700 to 1350 nm": 2.1}, "mean_interband_ε2_from_800_to_2500_nm": 56}, "ground_state": {"method": "r²SCAN", "program": "dft", "energy_above_hull_meV_per_atom": 34, "magnetic_order": "ferromagnetic"}, "notes_on_the_results": {"notes": ["The free electrons' plasma energy is 7.51 eV (7.6 across c and 7.4 along c). The mean ε₁ first rises through zero at 7.83 eV, but with an ε₂ of 2.7 that is too damped to count as a plasmon. With such a loss a zero counts only if its width is under a fifth of its energy, and this one's width is 6.75 eV. The mean ε has no plasmon up to 24 eV.", "The mean ε₂ of the transitions between bands is already over 1 at 0.3 eV, the lowest energy that is looked at, so no onset is given.", "The absorption of a small sphere of it in water has no strong, clear peak between 0.5 and 5 eV, but rises to 123 μm² per μm³ by 5 eV. The sphere's plasmon needs ε₁ near −3.5 and a small ε₂.", "From 7.68 eV to 7.88 eV, ε₁ is negative for one polarisation and positive for another. But to count as hyperbolic it has to be larger in size than ε₂ in both, and no such range is 0.05 eV wide. Within that stretch it comes nearest at 7.80 eV, where ε is −0.08 + 2.8i across c and 0.08 + 2.7i along c."]}, "run_times": {"this_property": ["r²SCAN single point with independent-particle optics (4 atoms, 3,456 k-points, 77 bands, k·p interpolation between the k-points, spin-polarised): 4.0 min on 4 vCPUs (Intel Xeon)."]}}